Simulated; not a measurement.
{"formula": "InV(PO4)2", "space_group": "C2/m", "property": "lattice thermal conductivity", "of": {"temperature_K": 300}, "method": {"name": "the phonons' Boltzmann equation with three-phonon, four-phonon and isotope scattering but none by spins, and wave-like tunnelling between branches, on forces from r²SCAN+U", "program": "The DFT code, phono3py 4.13 and FourPhonon 1.3, with our own scripts for the force constants", "known_error": "In our test of r²SCAN near 300 K on 44 crystals that are bonded in three dimensions, it lay typically 13% above single crystals' measured values and 50% above polycrystals', and one in ten was off by a factor of 2. None of those was a metal or a magnet, or held hydrogen."}, "notes": ["The conductivity is a mean over directions, for the perfect lattice as it is at 0 K, whether or not that survives to this temperature.", "The force constants were fitted to the forces in 58 randomly displaced supercells, with Born charges found by perturbation theory with PBEsol+U, on the crystal as relaxed in that, with a U of 2.4 eV on V.", "The strongest bonds set the cubic forces' share, which says little of a loosely held atom.", "The carriers' medians are weighted by the heat that each mode carries, and that of the free path needn't be the product of the other two. These medians follow whichever modes still carry the heat, so more scattering can raise them.", "Branches are counted from the lowest at each wavevector.", "The phonons' mesh has 630 wavevectors, and a listed mode's share of the heat is that of all its equivalent wavevectors together. The modes nearest Γ also stand for the longer waves that the mesh misses, so their shares, and those of the lowest frequencies, depend on the mesh.", "Tunnelling between branches is in the conductivity, and is left out of the shares of the heat and of the medians.", "The crystal is taken as perfectly ordered, and any mixing of its elements on one kind of site, as in a solid solution, would usually lower the conductivity, and greatly if their masses differ widely.", "An element's sites are numbered in the order in which the structure lists them.", "The heat capacity and the diffusivity too are the vibrations' alone.", "Wavevectors q are in the reciprocal axes of the conventional cell.", "The remaining notes are on the crystal's structure and ground state.", "In our tests on oxides, the gap in r²SCAN with a U missed measured ones by 0.5 eV on average, and was about as often too wide as too narrow.", "r²SCAN+U can choose the wrong magnetic order, or give one to a crystal that really has none."], "structure": {"cell": {"a": 7.902, "b": 5.276, "c": 6.592, "beta": 89.67}, "sites": [["In", "2a", 0, 0, 0], ["V", "2c", 0, 0, 0.5], ["P", "4i", 0.3521, 0, 0.2575], ["O", "4i", 0.2394, 0, 0.4448], ["O", "4i", 0.2598, 0, 0.0565], ["O", "8j", 0.0338, 0.2578, 0.736]], "relaxed_in": "r²SCAN+U (U = 1 eV on V)", "starting_structure": "a guess, made by putting other elements into another crystal's structure, and relaxing or resizing it with learned potentials"}, "values": {"conductivity_W_per_m_K": 11, "conductivity_by_axis_W_per_m_K": {"a": 8.8, "b": 14, "c": 9.4}, "principal_conductivities_W_per_m_K": [8.2, 9.9, 14], "isotopically_pure_conductivity_W_per_m_K": 11, "conductivity_in_100_nm_grains_W_per_m_K": 6.6, "conductivity_by_axis_within_one_100_nm_grain_W_per_m_K": {"a": 5.0, "b": 9.4, "c": 5.3}, "frequency_below_which_heat_is_carried_in_100_nm_grains_cm-1": {"50%": 108, "90%": 264}, "percent_of_heat_by_the_lowest_three_branches_in_100_nm_grains": 58, "lattice_thermal_diffusivity_mm2_per_s": 4.5, "isochoric_heat_capacity_MJ_per_m3_K": 2.35, "heat_carriers": {"median_free_path_nm": 41, "median_speed_km_per_s": 3.5, "median_lifetime_ps": 12, "percent_of_heat_capacity_that_carries_half_the_heat": 1.0}, "frequency_below_which_heat_is_carried_cm-1": {"50%": 73, "90%": 225}, "percent_of_heat_by_frequency_cm-1": {"0 to 50": 30, "50 to 100": 35, "100 to 150": 12, "150 to 200": 9, "200 to 250": 7, "250 to 300": 3, "over 300": 5}, "percent_of_heat_by_branch": {"1": 25, "2": 25, "3": 23, "4": 6, "5": 3, "6": 2, "7 to 36": 17}, "modes_that_carry_the_most_heat": [{"branch": 3, "at": "q = (1/5, 0, 0)", "equivalent_wavevectors": 2, "frequency_cm-1": 49, "speed_km_per_s": 5.8, "lifetime_ps": 56, "percent_of_heat": 3.7}, {"branch": 3, "at": "q = (0, 0, 1/7)", "equivalent_wavevectors": 2, "frequency_cm-1": 46, "speed_km_per_s": 6.2, "lifetime_ps": 52, "percent_of_heat": 3.1}, {"branch": 1, "at": "q = (0, 1/9, 1/7)", "equivalent_wavevectors": 4, "frequency_cm-1": 37, "speed_km_per_s": 3.6, "lifetime_ps": 86, "percent_of_heat": 3.1}, {"branch": 3, "at": "q = (0, 1/9, 0)", "equivalent_wavevectors": 2, "frequency_cm-1": 57, "speed_km_per_s": 7.6, "lifetime_ps": 33, "percent_of_heat": 2.9}, {"branch": 2, "at": "q = (0, 1/9, 1/7)", "equivalent_wavevectors": 4, "frequency_cm-1": 40, "speed_km_per_s": 3.9, "lifetime_ps": 58, "percent_of_heat": 2.4}, {"branch": 2, "at": "q = (0, 0, 1/7)", "equivalent_wavevectors": 2, "frequency_cm-1": 30, "speed_km_per_s": 4.2, "lifetime_ps": 86, "percent_of_heat": 2.4}, {"branch": 1, "at": "q = (1/5, 1/9, 0)", "equivalent_wavevectors": 4, "frequency_cm-1": 41, "speed_km_per_s": 3.6, "lifetime_ps": 52, "percent_of_heat": 2.0}, {"branch": 3, "at": "q = (1/5, 1/9, 0)", "equivalent_wavevectors": 4, "frequency_cm-1": 72, "speed_km_per_s": 6.2, "lifetime_ps": 17, "percent_of_heat": 1.9}], "heat_capacity_weighted_anharmonic_linewidth_percent_of_frequency": 1.3, "cubic_forces_at_classical_thermal_displacements_percent_of_harmonic": 13, "four_phonon_percent_of_heat_carrying_phonons_scattering": 5, "tunnelling_percent_of_conductivity": 3}, "ground_state": {"method": "r²SCAN+U", "program": "dft", "energy_above_hull_meV_per_atom": 0, "magnetic_order": "antiferromagnetic"}, "notes_on_the_results": {"notes": ["The direction of the lowest principal value lies 35° from a.", "The forces are those of the antiferromagnetic state that was calculated, at 0 K. Its spins or orbitals then have less symmetry than the crystal, so the fit averages the force constants over their domains, and misses the harmonic forces by 0.4%. Heat that the spins carry is left out, and so is their scattering of phonons. That scattering would lower the lattice's part, above all where the spins are disordered. In our test at 300 K, MnF₂, MnO and MnTe, and NiO and Fe₂O₃ with a U, came out at 0.7 to 1.4 times their measured conductivities, but Cr₂O₃ at 3.4 times.", "The conductivity would be 5% higher without four-phonon scattering, and unchanged in the relaxation-time approximation.", "Our own correction for the longest sound waves, which phono3py's mesh samples poorly, gives 15% of the conductivity.", "The grains' walls are taken to scatter every phonon. The conductivity in grains includes 0.27 W/(m K) of tunnelling, which was calculated again with the walls' scattering added to the modes' widths. The values by axis within one grain include tunnelling.", "By the fitted force constants, the lowest optical mode at Γ is 112 cm⁻¹, moving the atoms mostly along b, with 54% of its kinetic energy on In and 34% on O (24% on O2); and the lowest mode of the waves that double the cell, at q = (1, 0, 1/2), is 68 cm⁻¹, moving the atoms mostly along b, with 78% of its kinetic energy on In and 17% on O (13% on O3). A mode can be low because its atoms are heavy, so these shares needn't show which atom is held most loosely.", "A separate calculation of its harmonic spectrum, by frozen waves, found no imaginary mode at its own wavevectors."]}, "run_times": {"this_property": ["Drawing of randomly displaced supercells: 3 s on 4 vCPUs (AMD EPYC).", "r²SCAN+U single point, 62 runs (spin-polarised): from 29 s (96 atoms, 4 k-points) to 2.6 min (120 atoms, 12 k-points) on 16 vCPUs, summing to 68 min.", "PBEsol+U single point, 3 runs (24 atoms, spin-polarised): from 10 s (45 k-points) to 33 s (160 k-points) on 16 vCPUs (AMD EPYC), summing to 58 s.", "PBEsol+U single point, 2 runs (24 atoms, 24 k-points, spin-polarised, light settings): 15 s each on 4 vCPUs (AMD EPYC).", "PBEsol+U search for the lowest filling of the orbitals, 2 runs (24 atoms, 12 k-points, spin-polarised, light settings): 13 to 31 s each on 4 vCPUs (AMD EPYC).", "PBEsol+U relaxation (24 atoms, 45 k-points, spin-polarised, 6 steps): 25 s on 16 vCPUs (AMD EPYC).", "PBEsol+U single point with band energies, 2 runs (24 atoms, 160 k-points, spin-polarised): 32 s (bands at 60 k-points) and 53 s (bands at 170 k-points) on 16 vCPUs (AMD EPYC).", "PBEsol+U DFPT permittivity and Born charges with their ground state (24 atoms, 72 k-points, further k-points of its own for the field's response, spin-polarised): 2.4 min on 16 vCPUs (AMD EPYC).", "phono3py and FourPhonon, phonon Boltzmann transport with three-phonon scattering and randomly sampled four-phonon processes, after a fit of force constants to given forces (12 atoms, 630 three-phonon q-points): 6.1 min on 16 vCPUs (AMD EPYC).", "Together these used 21 vCPU-hours."]}}